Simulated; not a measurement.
{"formula": "La2CuAl3", "space_group": "P6_3/mmc", "property": "electric field gradients and quadrupole couplings", "method": {"name": "r²SCAN", "program": "dft", "known_error": "In our tests on 74 crystals, 83 quadrupole couplings of various elements lay typically 10% from the measured ones, and within 25% four times in five, though small ones can be far off."}, "notes": ["The gradients are for atoms at rest. Vzz is the tensor's principal value of largest size. A coupling is the size of eQVzz/h, for the isotope's tabulated quadrupole moment Q (Stone, IAEA, INDC(NDS)-0833, 2021)."], "caution": "Some of these results are doubtful; see the notes after them.", "values": {"sites": {"La": {"Vzz_1e21_V_per_m2": 16.7, "asymmetry": 0.0, "isotope": "139La", "quadrupole_coupling_size_MHz": 83.2, "highest_NQR_line_MHz": 17.8}, "Cu": {"Vzz_1e21_V_per_m2": 0.39, "asymmetry": 0.0, "Vzz_axis": "along c", "isotope": "63Cu", "quadrupole_coupling_size_MHz": 2.09, "highest_NQR_line_MHz": 1.04}, "Al": {"Vzz_1e21_V_per_m2": 1.51, "asymmetry": 0.0, "isotope": "27Al", "quadrupole_coupling_size_MHz": 5.34, "highest_NQR_line_MHz": 1.6}}}, "structure": {"cell": {"a": 5.801, "c": 8.777}, "sites": [["La", "4f", "1/3", "2/3", 0.0761], ["Cu", "2a", 0, 0, 0], ["Al", "6h", 0.8375, 0.675, 0.25]], "relaxed_in": "r²SCAN", "starting_structure": "a calculated one from the Alexandria database"}, "ground_state": {"method": "r²SCAN", "program": "dft", "energy_above_hull_meV_per_atom": 37, "magnetic_order": "none"}, "notes_on_the_results": {"notes": ["By Löwdin's projections, Cu's d orbitals hold 9.69 electrons, and dxy + dx²−y² − (dxz + dyz)/2 − dz² is +0.02, with z along the axis of Vzz. These counts move charge from anions to cations, so they compare only between sites with like neighbours, and to about 0.03 electron. A positive imbalance makes Vzz more positive, but uneven p orbitals, which aren't counted, often outweigh it.", "At La and Al, a coarser mesh of k-points may change the gradient by up to a quarter, or by 0.04 × 10²¹ V/m² where it is small."]}, "run_times": {"this_property": ["r²SCAN single point with electric field gradients (12 atoms, 968 k-points): 16 s on 16 vCPUs (AMD EPYC).", "r²SCAN single point with electric field gradients (12 atoms, 486 k-points): 18 s on 4 vCPUs (AMD EPYC).", "r²SCAN single point (12 atoms, 486 k-points): 25 s on 4 vCPUs (AMD EPYC).", "Together these used 7.1 vCPU-minutes."]}}